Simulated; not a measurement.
{"formula": "BaSrH2Cl2", "space_group": "P4mm", "property": "refractive index and optical absorption", "method": {"name": "r²SCAN by independent particles, moved to HSE06's gap, without excitons, local fields, phonons or spin–orbit coupling", "program": "dft", "known_error": "In our tests on 54 crystals with direct gaps over 1.2 eV, it missed the refractive index measured below the gap by 3% on average, while Abbe numbers were about a quarter too high, and absorption near the edge was often only half the measured."}, "notes": ["The onsets rest on HSE06's gap, which is too narrow in such halides, and leave out excitons, which lower a real edge and so take back part of that error. In our tests on five, that gap lay from 1.5 eV under the measured edge of absorption to 0.3 above it.", "The remaining notes are on the crystal's structure and ground state.", "The gap in r²SCAN is typically 20 to 30% too narrow, by our tests."], "structure": {"cell": {"a": 4.257, "c": 7.116}, "sites": [["Ba", "1a", 0, 0, 0], ["Sr", "1b", 0.5, 0.5, 0.4108], ["H", "2c", 0.5, 0, 0.2156], ["Cl", "1a", 0, 0, 0.546], ["Cl", "1b", 0.5, 0.5, 0.8445]], "relaxed_in": "r²SCAN", "starting_structure": "a calculated one from the Open Quantum Materials Database"}, "values": {"refractive_index_at_long_wavelengths": 1.82, "electronic_permittivity": 3.32, "refractive_index_at_589_nm": 1.86, "birefringence_at_long_wavelengths": 0.0, "birefringence_at_589_nm": 0.002, "abbe_number": 34, "onset_of_direct_absorption_at_1_per_μm_eV": 5.03, "onset_above_band_gap_eV": 0.16, "onset_of_direct_absorption_at_10_per_μm_eV": 5.94, "direct_absorption_at_589_nm_per_μm": 0, "efficiency_of_an_ideal_solar_cell_0.5_μm_thick_by_direct_absorption_percent": 0.0}, "ground_state": {"method": "r²SCAN", "program": "dft", "energy_above_hull_meV_per_atom": 13, "magnetic_order": "none"}, "notes_on_the_results": {"notes": ["Every transition is moved up by 0.74 eV, which makes the least direct gap 4.89 eV, as in HSE06. The band gap in HSE06 is 4.87 eV, and without phonons nothing is absorbed between the two.", "The transition across r²SCAN's least direct gap, at Z, is forbidden or nearly so: its Kane energy 2|p|²/m is under 0.01 eV. The first transition at that point whose mean Kane energy is 1 eV or more lies 0.10 eV higher.", "Some polarisation reaches 1 per μm at 4.99 eV, and at 5.59 eV all of them do, a spread of 0.60 eV. By axis, it is first reached at 5.59 eV across c and 4.99 eV along c.", "Up to 12 eV, the mean ε₂, smoothed by 0.1 eV, has peaks of 5.8 at 6.7 eV, 5.0 at 9.0 eV and 3.8 at 10.3 eV."]}, "run_times": {"this_property": ["HSE06 single point with band energies (6 atoms, 75 k-points, bands at 6 k-points): 5 s on 16 vCPUs (AMD EPYC).", "r²SCAN single point with independent-particle optics (6 atoms, 128 k-points, 54 bands, k·p interpolation between the k-points): 15 s on 4 vCPUs (Intel Xeon).", "r²SCAN single point with independent-particle optics (6 atoms, 128 k-points, 1 k-point for the optics, 24 empty bands): 6 s on 4 vCPUs (Intel Xeon).", "Together these used 2.7 vCPU-minutes."]}}